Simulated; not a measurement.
{"formula": "BaHfSe3", "space_group": "C2/c", "property": "effective masses", "method": {"name": "r²SCAN+rVV10 without spin–orbit coupling or phonons, as the bare bands' conductivity masses, averaged over each edge's carriers at 300 K", "program": "The DFT code and BoltzTraP2 26.3.1"}, "notes": ["A carrier's mass is the harmonic mean over directions.", "The distance to the next band is the least at one k-point, among the states within 0.1 eV of the edge.", "The remaining notes are on the crystal's structure and ground state.", "The ground state's two gaps alone don't show whether spin–orbit coupling has inverted the bands.", "With spin–orbit coupling a gap in r²SCAN+rVV10 is usually too narrow, unless the bands are inverted, so it needn't be nearer the real one than the gap without."], "caution": "Some of these results are doubtful; see the notes after them.", "structure": {"cell": {"a": 7.156, "b": 12.408, "c": 6.467, "beta": 100.46}, "sites": [["Ba", "4e", 0, 0.3238, 0.25], ["Hf", "4a", 0, 0, 0], ["Se", "4e", 0, 0.8285, 0.25], ["Se", "8f", 0.2388, 0.4167, 0.6973]], "relaxed_in": "r²SCAN+rVV10", "starting_structure": "a calculated one from the Alexandria database"}, "values": {"electron_mass_mₑ": 0.2, "electron_masses_by_direction_mₑ": {"at 21° from [101]": 0.13, "along b": 0.19, "at 15° from [10−1]": 0.49}, "electron_density_of_states_mass_mₑ": 0.19, "effective_density_of_conduction_states_at_300_K_per_cm3": 2e+18, "conduction_bottom_at": "Γ", "distance_to_the_next_conduction_band_eV": 1.57, "hole_mass_mₑ": 0.57, "hole_masses_by_direction_mₑ": {"along b": 0.33, "at 11° from a": 0.63, "at 11° from the normal to the ab plane": 1.6}, "hole_density_of_states_mass_mₑ": 1.0, "effective_density_of_valence_states_at_300_K_per_cm3": 2.6e+19, "valence_top_at": "Γ", "distance_to_the_next_valence_band_eV": 0.0}, "ground_state": {"method": "r²SCAN+rVV10", "program": "dft", "energy_above_hull_meV_per_atom": 44, "magnetic_order": "none"}, "notes_on_the_results": {"notes": ["The gap of these bands, 0.19 eV, is well under HSE06's with spin–orbit coupling, 0.38, so a light band's mass is probably too light.", "The remaining notes are on the crystal's structure and ground state.", "The crystal lies 44 meV per atom above another structure of this formula, one from our own calculations in space group Pnma.", "In r²SCAN+rVV10, a gap as narrow as this crystal's is often half the real one, or less."], "on_the_method": {"known_error": "These bands' gap is far from HSE06's, which our tests don't cover, and a light band's mass can then be off by a factor of two or more."}}, "run_times": {"this_property": ["r²SCAN+rVV10 single point with band energies, 6 runs (10 atoms, 80 k-points): from 12 s (bands at 64 k-points) to 21 s (bands at 320 k-points) on 16 vCPUs (AMD EPYC), summing to 1.8 min.", "r²SCAN+rVV10 single point with band energies (10 atoms, 80 k-points, bands at 1 k-point): 15 s on 4 vCPUs (AMD EPYC).", "BoltzTraP2, band interpolation and Boltzmann transport (10 atoms, 4 bands, 717 irreducible k-points): 35 s on 4 vCPUs (AMD EPYC).", "Together these used 31 vCPU-minutes."]}}